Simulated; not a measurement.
{"material": "amorphous Si₃₀Ge₁₂Te₅₈", "nominal_atomic_percent": {"Ge": 12.0, "Si": 30.0, "Te": 58.0}, "how_its_cells_were_made": "A learned potential (a NEP) cooled 6 melts of about 100 atoms (starting temperature 1200 K) at 0.7 K/ps, under 0.3 GPa, and another, PET-MAD, annealed them. VASP, in r²SCAN+rVV10 without spin, then relaxed each glass's atoms and volume at 0 K. The melts were cooled under a load, which was chosen to bring six trial glasses near their measured densities. So fast a quench leaves more disorder than a real glass has, and the composition may really crystallise or unmix.", "cell": "Number 6 of 6. One cell's values scatter about the glass's.", "atoms_in_the_cell": {"Ge": 12, "Si": 30, "Te": 58}, "structure": {"method": "A learned potential's quench, last relaxed in r²SCAN+rVV10 by our DFT code.", "cubic_cell_side_angstrom": 14.869, "positions_angstrom": {"Ge": [[0.74, 3.8, 3.37], [0.74, 11.39, 12.27], [13.79, 13.86, 0.83], [5.51, 1.33, 12.7], [13.35, 13.05, 3.24], [4.13, 3.22, 1.58], [10.66, 13.07, 10.39], [14.07, 0.19, 11.18], [14.74, 11.83, 14.66], [7.95, 5.28, 1.92], [12.59, 7.86, 2.74], [14.53, 9.22, 3.71]], "Si": [[0.93, 5.82, 2.09], [9.76, 1.41, 5.27], [7.62, 12.75, 2.93], [8.69, 3.77, 7.19], [0.37, 1.73, 9.79], [9.57, 3.98, 11.04], [10.37, 14.09, 5.78], [1.8, 1.35, 13.97], [6.91, 10.75, 1.85], [12.39, 1.21, 12.57], [3.7, 9.52, 11.11], [13.98, 8.39, 5.89], [0.43, 11.51, 3.52], [5.91, 10.27, 5.39], [9.48, 12.41, 4.35], [0.44, 0.87, 1.05], [4.57, 12.23, 5.36], [1.92, 2.92, 6.92], [7.5, 12.88, 14.22], [2.67, 2.42, 3.31], [13.33, 4.75, 11.46], [2.48, 2.47, 10.49], [8.19, 6.82, 12.69], [5.94, 11.23, 8.62], [8.32, 4.48, 12.97], [13.76, 8.22, 10.46], [8.48, 9.54, 0.56], [11.23, 5.72, 11.07], [8.28, 11.58, 8.27], [0.28, 9.13, 8.79]], "Te": [[7.39, 7.68, 10.43], [11.6, 14.55, 14.4], [9.91, 8.03, 2.14], [4.39, 0.8, 10.43], [13.8, 3.71, 9.21], [10.65, 7.37, 12.92], [9.99, 10.51, 9.7], [1.0, 7.33, 7.21], [9.33, 11.17, 13.69], [5.54, 13.91, 3.74], [1.82, 7.9, 3.13], [11.29, 11.41, 2.91], [4.87, 13.29, 7.62], [5.53, 11.28, 11.12], [13.33, 3.32, 13.54], [8.47, 6.18, 6.27], [13.26, 13.19, 9.58], [3.92, 2.69, 5.44], [3.01, 4.27, 8.79], [12.91, 14.18, 5.62], [1.86, 11.53, 1.47], [13.49, 10.42, 7.35], [10.33, 1.79, 2.89], [5.78, 6.08, 5.88], [4.1, 0.65, 0.02], [9.78, 4.44, 3.73], [0.07, 6.63, 12.02], [4.7, 7.17, 10.78], [6.78, 7.89, 14.47], [9.17, 14.0, 8.11], [2.26, 3.57, 12.74], [0.01, 4.18, 5.8], [5.88, 8.9, 3.29], [1.41, 14.27, 12.41], [8.51, 10.52, 5.86], [2.19, 10.67, 9.39], [12.15, 6.8, 5.14], [9.57, 3.98, 0.16], [13.09, 9.78, 14.63], [11.89, 7.13, 9.07], [13.51, 6.09, 1.04], [12.96, 10.29, 11.86], [13.74, 2.39, 2.25], [2.06, 0.04, 2.82], [3.13, 5.52, 0.77], [8.21, 14.45, 1.18], [2.01, 11.77, 5.56], [7.64, 3.61, 9.46], [1.11, 0.62, 7.66], [5.38, 11.69, 0.06], [2.37, 9.43, 13.22], [11.04, 2.81, 6.95], [7.4, 2.01, 5.92], [10.54, 1.62, 10.91], [7.53, 14.51, 12.28], [5.45, 8.88, 7.42], [6.4, 3.12, 2.64], [5.88, 3.94, 12.87]]}}, "density": {"method": "The volume that VASP's r²SCAN+rVV10 gave after the learned potential's quench.", "known_error": "It was about 4% under the measured density in 32 chalcogenide glasses and films.", "g_per_cm3": 4.6}, "thermal_conductivity": {"method": "Calculated by the harmonic theory of Allen and Feldman, in r²SCAN+rVV10 without spin, by our plane-wave PAW DFT code. That relaxed the cell's atoms again at its volume, to 0.003 eV/Å, and found its force constants by perturbation theory, at 300 eV and Γ. They were interpolated to 4×4×4 wavevectors. The long-ranged forces of the Born charges are left out in this cell, where the filled and empty levels at that k-point, which may be a defect's, lie within 0.5 eV, and the levels there are smeared by 0.05 eV. A mode's diffusivity sums its couplings to the others by the heat flux, and we gave that sum's delta function a Gaussian's standard deviation of 0.35 meV, which is four spacings of the lower half of the modes. The modes have Bose–Einstein statistics, and the structure is frozen at every temperature. Anharmonicity, the long free paths of sound waves, any electrons' heat and a film's interfaces are left out.", "known_error": "It usually reads low, and it failed its check on changes. For about 35 chalcogenide glasses and films at room temperature, it gave a median of about 0.75 of the measured value, and 0.6 to 1.15 for eight in ten. Most bulk selenides read about 0.7, as did Ge₂Sb₂Te₅, the best-measured film, while one laboratory's films and two Te-rich glasses mostly read high. It followed the changes among bulk Ge–Ga–Se glasses, but among like tellurides it did worse than assuming none. Other temperatures are unchecked, and many such glasses soften or crystallise below 600 K.", "at_300_k_w_per_m_k": 0.141, "along_x_y_and_z_at_300_k_w_per_m_k": [0.135, 0.133, 0.156], "by_temperature_w_per_m_k": {"100 K": 0.13, "150 K": 0.136, "200 K": 0.139, "250 K": 0.14, "300 K": 0.141, "400 K": 0.142, "500 K": 0.143, "600 K": 0.143}}, "run_times": ["r²SCAN+rVV10 relaxation, perturbation theory and Allen–Feldman sums in our DFT code (100 atoms): 851 s on 16 vCPUs (AMD EPYC)."]}